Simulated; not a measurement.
{"formula": "Cs7Co4F15", "space_group": "P2_1/c", "property": "altermagnetism and spin splitting", "method": {"name": "r²SCAN+U (U = 2.3 eV on Co)", "program": "dft", "known_error": "Its classing of a given order agreed with a second analysis for all 137 antiferromagnets in our tests, so it is as sure as the calculated order and structure."}, "notes": ["The remaining notes are on the crystal's structure and ground state.", "In our tests on five chlorides and bromides, the gap in r²SCAN with a U was up to 1.5 eV too narrow. We have tested no fluoride, whose gap may be several eV too narrow.", "r²SCAN+U can choose the wrong magnetic order, or give one to a crystal that really has none."], "values": {"is_altermagnet": false, "largest_spin_moment_within_a_sphere_μB": 2.61, "best_other_order_less_best_altermagnet_meV_per_magnetic_atom": -3.6}, "structure": {"cell": {"a": 7.899, "b": 10.956, "c": 11.605, "beta": 92.88}, "sites": [["Cs", "2a", 0, 0, 0], ["Cs", "4e", 0.1604, 0.1539, 0.3042], ["Cs", "4e", 0.33, 0.0037, 0.6661], ["Cs", "4e", 0.4975, 0.181, 0.0293], ["Co", "4e", 0.0764, 0.6632, 0.9283], ["Co", "4e", 0.2612, 0.6722, 0.727], ["F", "2c", 0, 0, 0.5], ["F", "4e", 0.0199, 0.6022, 0.7589], ["F", "4e", 0.1507, 0.2357, 0.5567], ["F", "4e", 0.1664, 0.7354, 0.0827], ["F", "4e", 0.1723, 0.6898, 0.3348], ["F", "4e", 0.3123, 0.5921, 0.8959], ["F", "4e", 0.3314, 0.5239, 0.6435], ["F", "4e", 0.4898, 0.7476, 0.7232]], "relaxed_in": "r²SCAN+U (U = 2.3 eV on Co)", "starting_structure": "a calculated one from the Materials Project"}, "ground_state": {"method": "r²SCAN+U", "program": "dft", "energy_above_hull_meV_per_atom": 0, "magnetic_order": "antiferromagnetic"}, "notes_on_the_results": {"notes": ["In the calculated order, spins are parallel out to 2.82 Å, and opposed in all of the Co1–Co2 pairs at 4.11 Å and in all of the Co1–Co1 pairs at 4.15 Å. An element's sites are numbered as they come in the structure. The real crystal's pattern can be another.", "It isn't an altermagnet, since an inversion takes one spin's atoms to the other's, which makes the two spins' bands the same at every k-point. Of the orders that were searched, the best altermagnet lies 3.6 meV per Co higher. That compares the best order of each sort on the structure and k-points of the search's rougher runs, and so leaves out what each gains by relaxing."]}}